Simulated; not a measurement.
{"formula": "C7H5Cl2NS", "space_group": "P2_1/c", "property": "Bader charges", "method": {"name": "r²SCAN+rVV10, with Bader's analysis of the density", "program": "our DFT code", "known_error": "In our tests on over 100 crystals, our DFT code's and VASP's mean charges of an element differed by 0.01 e in the median, and by about 0.3 e at most, in perchlorates, where our DFT code's match a calculation with all the electrons."}, "notes": ["Sites are numbered by element in the order of the structure's list, and are given only where an element's atoms differ by 0.05 e or more.", "A Bader charge is not an oxidation state: in a salt it's usually smaller, and in an alloy it also counts how the atoms share the space.", "Our own script averages the atoms' charges, and gives any maximum of the density on a bond between two like atoms of a non-metal or metalloid to those atoms.", "The remaining notes are on the crystal's structure and ground state.", "In a crystal of molecules, the gap in r²SCAN+rVV10 was typically 35 to 45% narrower than by G₀W₀ in our tests."], "structure": {"cell": {"a": 7.416, "b": 15.575, "c": 7.862, "beta": 115.65}, "sites": [["C", "4e", 0.0066, 0.0437, 0.2834], ["C", "4e", 0.0473, 0.0397, 0.7809], ["C", "4e", 0.0979, 0.6125, 0.3277], ["C", "4e", 0.2103, 0.0559, 0.9549], ["C", "4e", 0.2539, 0.5987, 0.5045], ["C", "4e", 0.3086, 0.5151, 0.5654], ["C", "4e", 0.3134, 0.1975, 0.9144], ["H", "4e", 0.0546, 0.6773, 0.2765], ["H", "4e", 0.1324, 0.0545, 0.4188], ["H", "4e", 0.29, 0.1744, 0.7753], ["H", "4e", 0.3147, 0.1541, 0.159], ["H", "4e", 0.3328, 0.6517, 0.5954], ["N", "4e", 0.2764, 0.1395, 0.0197], ["S", "4e", 0.3953, 0.2037, 0.4795], ["Cl", "4e", 0.0988, 0.6232, 0.8547], ["Cl", "4e", 0.4965, 0.5036, 0.2157]], "relaxed_in": "r²SCAN+rVV10", "starting_structure": "a measured one from the Crystallography Open Database"}, "values": {"mean_charges_e": {"C": 0.12, "H": 0.17, "N": -1.33, "S": 0.09, "Cl": -0.22}, "charges_of_unlike_sites_e": {"C1": 0.02, "C2": 0.07, "C3": -0.01, "C4": 0.47, "C5": 0.03, "C6": 0.07, "C7": 0.16, "H1": 0.08, "H2": 0.09, "H3": 0.13, "H4": 0.48, "H5": 0.1}, "mean_basin_volumes_Å3": {"C": 9.8, "H": 5.5, "N": 13.3, "S": 31.6, "Cl": 28.1}}, "ground_state": {"method": "r²SCAN+rVV10", "program": "our DFT code", "energy_above_hull_meV_per_atom": 305, "magnetic_order": "none"}, "notes_on_the_results": {"notes": ["The basins leave out 4% of the cell, where the density is under 0.001 electrons per bohr³.", "The remaining notes are on the crystal's structure and ground state.", "Its volume ends 6% smaller than in the measured structure from which it began. The calculation leaves out thermal and zero-point expansion."]}, "run_times": {"this_property": ["Our DFT code, r²SCAN+rVV10 single point with Bader charges (64 atoms, 60 k-points): 51 s on 16 vCPUs (Intel Xeon)."]}}